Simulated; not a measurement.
{"formula": "Pd4Ag3Zn2", "space_group": "C2/m", "property": "electric field gradients and quadrupole couplings", "method": {"name": "r²SCAN", "program": "our DFT code", "known_error": "In our tests on 74 crystals, 83 quadrupole couplings of various elements lay typically 10% from the measured ones, and within 25% four times in five, though small ones can be far off."}, "notes": ["The gradients are for atoms at rest. Vzz is the tensor's principal value of largest size. A coupling is the size of eQVzz/h, for the isotope's tabulated quadrupole moment Q (Stone, IAEA, INDC(NDS)-0833, 2021). A site's number counts its element's sites in the structure's order."], "caution": "Some of these results are doubtful; see the notes after them.", "structure": {"cell": {"a": 8.524, "b": 3.973, "c": 8.38, "beta": 103.64}, "sites": [["Pd", "4i", 0.0058, 0, 0.3268], ["Pd", "4i", 0.3318, 0, 0.1149], ["Ag", "2a", 0, 0, 0], ["Ag", "4i", 0.336, 0, 0.4462], ["Zn", "4i", 0.3309, 0, 0.7876]], "relaxed_in": "r²SCAN", "starting_structure": "a calculated one from the Alexandria database"}, "values": {"sites": {"Pd1": {"Vzz_1e21_V_per_m2": -2.3, "asymmetry": 0.89, "isotope": "105Pd", "quadrupole_coupling_size_MHz": 36.8, "highest_NQR_line_MHz": 9.89}, "Pd2": {"Vzz_1e21_V_per_m2": 4.26, "asymmetry": 0.19, "isotope": "105Pd", "quadrupole_coupling_size_MHz": 68.0, "highest_NQR_line_MHz": 20.3}, "Ag1": {"Vzz_1e21_V_per_m2": -3.41, "asymmetry": 0.79}, "Ag2": {"Vzz_1e21_V_per_m2": -1.38, "asymmetry": 0.57}, "Zn": {"Vzz_1e21_V_per_m2": 2.07, "asymmetry": 0.44, "Vzz_axis": "at 87° to its shortest bond (to Pd)", "isotope": "67Zn", "quadrupole_coupling_size_MHz": 6.12, "highest_NQR_line_MHz": 1.77}}}, "ground_state": {"method": "r²SCAN", "program": "our DFT code", "energy_above_hull_meV_per_atom": 93, "magnetic_order": "none"}, "notes_on_the_results": {"notes": ["The gradient at Pd1 and Pd2 is what is left of large parts that cancel. In our repeats of gradients over 0.3 × 10²¹ V/m² that passed our other checks, our DFT code's and VASP's sizes differed by over a quarter at 3 of 36 sites of Pd and 12 of 55 of Pt.", "At Pd1, Pd2, Ag1 and Ag2, a coarser mesh of k-points may change the gradient by up to a quarter, or by 0.04 × 10²¹ V/m² where it is small.", "Where the asymmetry is near 1, Vzz's sign and axis say little."]}, "run_times": {"this_property": ["Our DFT code, r²SCAN single point with electric field gradients, 2 runs (9 atoms): 28 s (1,440 k-points) and 32 s (2,880 k-points) on 16 vCPUs."]}}